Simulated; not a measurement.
{"formula": "NiPd5Au2", "space_group": "Pbam", "property": "electric field gradients and quadrupole couplings", "method": {"name": "r²SCAN", "program": "our DFT code", "known_error": "These runs use our DFT code's usual PAW data, as the ground state did."}, "notes": ["The gradients are for atoms at rest. Vzz is the tensor's principal value of largest size. A coupling is the size of eQVzz/h, for the isotope's tabulated quadrupole moment Q (Stone, IAEA, INDC(NDS)-0833, 2021). A site's number counts its element's sites in the structure's order.", "Spin–orbit coupling is left out, which can move the gradients at and beside Au. In our tests it moved some heavy elements' by next to nothing, and Bi's in Bi₂Se₃ by over half.", "The gradients are those of the magnetic state, whose order, uneven filling of the orbitals or slight distortion can give a site a gradient or an asymmetry that the structure's symmetry forbids. Where it makes a site's atoms differ, the largest is given. An NQR line leaves out the hyperfine field of that order, which would split it.", "The remaining notes are on the crystal's structure and ground state.", "r²SCAN can give a metal moments that are too large, or that the real one lacks, and can choose the wrong order."], "caution": "Some of these results are doubtful; see the notes after them.", "values": {"sites": {"Ni": {"Vzz_1e21_V_per_m2": -2.66, "asymmetry": 0.87, "isotope": "61Ni", "quadrupole_coupling_size_MHz": 10.4, "highest_NQR_line_MHz": 5.84}, "Pd1": {"Vzz_1e21_V_per_m2": 2.78, "asymmetry": 0.4, "isotope": "105Pd", "quadrupole_coupling_size_MHz": 44.4, "highest_NQR_line_MHz": 12.9}, "Pd2": {"Vzz_1e21_V_per_m2": 2.06, "asymmetry": 0.06, "isotope": "105Pd", "quadrupole_coupling_size_MHz": 32.9, "highest_NQR_line_MHz": 9.85}, "Pd3": {"Vzz_1e21_V_per_m2": 2.43, "asymmetry": 0.28, "isotope": "105Pd", "quadrupole_coupling_size_MHz": 38.8, "highest_NQR_line_MHz": 11.5}, "Au": {"Vzz_1e21_V_per_m2": -4.14, "asymmetry": 0.09, "Vzz_axis": "at 39° to its shortest bond (to Pd)", "isotope": "197Au", "quadrupole_coupling_size_MHz": 54.8, "highest_NQR_line_MHz": 27.4}}}, "structure": {"cell": {"a": 5.579, "b": 11.082, "c": 3.928}, "sites": [["Ni", "2a", 0, 0, 0], ["Pd", "2c", 0, 0.5, 0], ["Pd", "4g", -0.0006, 0.2449, 0], ["Pd", "4h", 0.2557, 0.6215, 0.5], ["Au", "4h", 0.2506, 0.8756, 0.5]], "relaxed_in": "r²SCAN", "starting_structure": "a calculated one from the Alexandria database"}, "ground_state": {"method": "r²SCAN", "program": "our DFT code", "energy_above_hull_meV_per_atom": 24, "magnetic_order": "ferromagnetic"}, "notes_on_the_results": {"notes": ["Among the atoms of Au, Vzz lies along 2 different directions.", "By Löwdin's projections in our DFT code, Au's d orbitals hold 9.71 electrons, and dxy + dx²−y² − (dxz + dyz)/2 − dz² is 0.00, with z along the axis of Vzz. These counts move charge from anions to cations, so they compare only between sites with like neighbours, and to about 0.03 electron. A positive imbalance makes Vzz more positive, but uneven p orbitals, which aren't counted, often outweigh it.", "The gradient at Pd1, Pd2 and Pd3 is what is left of large parts that cancel. In our repeats of gradients over 0.3 × 10²¹ V/m² that passed our other checks, our DFT code's and VASP's sizes differed by over a quarter at 3 of 36 sites of Pd.", "The gradient at Au is less sure than the known error says. Those of linear gold(I) were 11 to 38% too small, and those of square-planar gold(III) up to 1.9 mm/s off, most of all where the measured one is near zero.", "The gradient at Ni is less sure than the known error says. In our repeats of gradients over 0.3 × 10²¹ V/m² that passed our other checks, our DFT code's and VASP's sizes differed by over a quarter at 17 of 48 sites of Ni, against 4% of the sites of most other elements.", "At Ni, Pd1, Pd2 and Pd3, a coarser mesh of k-points may change the gradient by up to a quarter, or by 0.04 × 10²¹ V/m² where it is small.", "Where the asymmetry is near 1, Vzz's sign and axis say little."]}, "run_times": {"this_property": ["Our DFT code, r²SCAN single point with electric field gradients (16 atoms, 800 k-points, spin-polarised): 3.5 min on 16 vCPUs (Intel Xeon).", "Our DFT code, r²SCAN single point with electric field gradients on a coarser k-mesh as a check (16 atoms, 378 k-points, spin-polarised): 2.8 min on 16 vCPUs (Intel Xeon).", "Our DFT code, r²SCAN single point (16 atoms, 672 k-points, spin-polarised): 4.8 min on 16 vCPUs (Intel Xeon).", "Together these used 3.0 vCPU-hours."]}}